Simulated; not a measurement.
{"formula": "C21H15ClO2S", "space_group": "P-1", "property": "spin–orbit splittings at the band edges", "method": {"name": "r²SCAN with spin–orbit coupling", "program": "dft", "known_error": "In our tests on 11 semiconductors with no atom heavier than tellurium, r²SCAN's split-off energies were typically 5% under the measured ones (in Carrier and Wei, arXiv:cond-mat/0403409), while its gaps are usually too narrow, and its spin splittings have had only one test against measurement (Sakano et al., arXiv:1205.3005)."}, "notes": ["The bands, and so the gap, were made self-consistent with spin–orbit coupling, with no atom moved.", "The crystal has an inversion, which with time reversal keeps every level twofold, so no band's spins are split.", "The remaining notes are on the crystal's structure and ground state.", "In a crystal of molecules, the gap in r²SCAN+rVV10 was typically 35 to 45% narrower than by G₀W₀ in our tests."], "structure": {"cell": {"a": 8.199, "b": 10.052, "c": 10.913, "alpha": 67.86, "beta": 75.38, "gamma": 79.21}, "sites": [["C", "2i", -0.0015, 0.4117, 0.3967], ["C", "2i", 0.0604, 0.5571, 0.1184], ["C", "2i", 0.0769, 0.1333, 0.1979], ["C", "2i", 0.0943, 0.0396, 0.1278], ["C", "2i", 0.1013, 0.4816, 0.8146], ["C", "2i", 0.1296, 0.5552, 0.6761], ["C", "2i", 0.1312, 0.0869, 0.3189], ["C", "2i", 0.1595, 0.4509, 0.3285], ["C", "2i", 0.1665, 0.8984, 0.1804], ["C", "2i", 0.1902, 0.5229, 0.1896], ["C", "2i", 0.2045, 0.945, 0.3727], ["C", "2i", 0.2217, 0.8507, 0.3017], ["C", "2i", 0.2641, 0.9041, 0.4975], ["C", "2i", 0.3013, 0.2032, 0.6825], ["C", "2i", 0.3196, 0.7766, 0.5894], ["C", "2i", 0.3256, 0.9617, 0.6556], ["C", "2i", 0.3478, 0.0437, 0.7266], ["C", "2i", 0.3618, 0.8117, 0.6931], ["C", "2i", 0.4149, 0.966, 0.8417], ["C", "2i", 0.4278, 0.7351, 0.8098], ["C", "2i", 0.4544, 0.8163, 0.8797], ["H", "2i", 0.0272, 0.6434, 0.4948], ["H", "2i", 0.0223, 0.244, 0.1584], ["H", "2i", 0.0538, 0.077, 0.0319], ["H", "2i", 0.0857, 0.6145, 0.0104], ["H", "2i", 0.1186, 0.1611, 0.3719], ["H", "2i", 0.1826, 0.8247, 0.1259], ["H", "2i", 0.1644, 0.2282, 0.7124], ["H", "2i", 0.2051, 0.4542, 0.8676], ["H", "2i", 0.262, 0.4279, 0.382], ["H", "2i", 0.2826, 0.7415, 0.338], ["H", "2i", 0.3154, 0.5547, 0.1376], ["H", "2i", 0.3344, 0.2524, 0.5727], ["H", "2i", 0.3654, 0.2537, 0.7273], ["H", "2i", 0.4393, 0.0229, 0.901], ["H", "2i", 0.4598, 0.6196, 0.8416], ["O", "2i", 0.266, 0.0169, 0.5388], ["O", "2i", 0.4583, 0.511, 0.6769], ["S", "2i", 0.3395, 0.5994, 0.5855], ["Cl", "2i", 0.4551, 0.2718, 0.9781]], "relaxed_in": "r²SCAN+rVV10", "starting_structure": "a measured one from the Crystallography Open Database"}, "values": {"r²SCAN_gap_without_the_coupling_eV": 2.59, "r²SCAN_gap_with_the_coupling_eV": 2.59, "valence_top_at": "Γ", "conduction_bottom_at": "Γ", "valence_spin_splitting_meV": 0, "valence_spin_splitting_coefficient_α_eV_Å": 0, "conduction_spin_splitting_meV": 0, "conduction_spin_splitting_coefficient_α_eV_Å": 0}, "ground_state": {"method": "r²SCAN+rVV10", "program": "dft", "energy_above_hull_meV_per_atom": 226, "magnetic_order": "none"}, "notes_on_the_results": {"notes": ["Without the coupling, neither edge is a threefold level that lies clear of the other bands, so no split-off energy is given."]}, "run_times": {"this_property": ["r²SCAN single point, 2 runs (80 atoms): 6 s (12 k-points) and 16 s (60 k-points) on 16 vCPUs (AMD EPYC).", "r²SCAN single point with band energies, 2 runs (80 atoms, 12 k-points): 7 s (bands at 7 k-points) and 20 s (bands at 68 k-points) on 16 vCPUs (AMD EPYC).", "r²SCAN+SOC single point with band energies (80 atoms, 12 k-points, with a search for the band edges over many further k-points): 28 s on 16 vCPUs (AMD EPYC).", "Together these used 21 vCPU-minutes."]}}